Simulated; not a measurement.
{"formula": "Tl2Cr2AsS6", "space_group": "C2/m", "property": "altermagnetism and spin splitting", "method": {"name": "r²SCAN", "program": "dft", "known_error": "Its classing of a given order agreed with a second analysis for all 137 antiferromagnets in our tests, so it is as sure as the calculated order and structure."}, "notes": ["These values belong to the calculated collinear order, which may well not be the real one, and another order would have others.", "The values leave out spin–orbit coupling.", "The remaining notes are on the crystal's structure and ground state.", "r²SCAN can choose the wrong magnetic order, or give one to a crystal that really has none."], "caution": "The crystal's structure or ground state is in some doubt; see the notes after the results.", "structure": {"cell": {"a": 6.168, "b": 10.675, "c": 7.711, "beta": 105.09}, "sites": [["Tl", "4g", 0, 0.165, 0], ["Cr", "4h", 0, 0.3324, 0.5], ["As", "2c", 0, 0, 0.5], ["S", "4i", 0.2861, 0, 0.3258], ["S", "8j", 0.2279, 0.1696, 0.6745]], "relaxed_in": "r²SCAN", "starting_structure": "a calculated one from the Alexandria database"}, "values": {"is_altermagnet": false, "largest_spin_moment_within_a_sphere_μB": 2.65}, "ground_state": {"method": "r²SCAN", "program": "dft", "energy_above_hull_meV_per_atom": 22, "magnetic_order": "antiferromagnetic", "kind_of_order_is_decided_in_this_method": false}, "notes_on_the_results": {"notes": ["In the calculated order, spins are parallel out to 7.13 Å, and opposed in all of the Cr–Cr pairs at 7.72 Å and in all at 8.50 Å. The real crystal's pattern can be another.", "It isn't an altermagnet, since a translation takes one spin's atoms to the other's, which makes the two spins' bands the same at every k-point. None of the orders that were searched is one.", "The remaining notes are on the crystal's structure and ground state.", "The magnetic order is undecided, since the lowest states are too close to rank with confidence.", "The gap depends on the order: in r²SCAN and on the same k-points, another state, with a net moment of 5.0 μB per formula unit, has a gap that is 0.21 eV narrower.", "Without a U, the gap in r²SCAN of a compound with moments on an open d shell can be several times too narrow."]}}